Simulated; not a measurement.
{"formula": "TaNb5Sb2", "space_group": "P-4m2", "property": "surface energy and work function", "of": {"face": "(1 0 0)", "terminations": ["Nb2Sb, with Nb at 1.32 Å beneath it as cut", "Nb, with TaNbSb at 1.32 Å beneath it as cut"]}, "method": {"name": "r²SCAN on a slab", "program": "dft", "known_error": "In our r²SCAN tests, work functions were 0.2 eV too low on average and up to 0.7 (37 faces of 16 crystals), and five elements' mean surface energies within 21% of measurement; compounds' are untested."}, "notes": ["The surface stress is rough: in our test on one face of a metal, it went from 0.8 to 1.9 N/m with the mesh and the thickness.", "The cut breaks 25.1 Nb–Nb (2.64 to 3.25 Å), 17.9 Nb–Sb (2.95 Å), 7.2 Ta–Nb (3.23 Å) and 3.6 Ta–Sb (2.95 Å) bonds per nm², for the two new faces together.", "The slab's two sides differ, so its energy and stress are their means, and any pair of numbers is in the order of the terminations.", "The slab is bare and stoichiometric. A learned potential (PET-OMat) chose its cut and starting positions, from which r²SCAN relaxed it, with its middle held. A reconstruction may have been missed, and no other thickness was tried.", "The values leave out spin–orbit coupling."], "values": {"mean_surface_energy_J_per_m2": 2.21, "work_function_eV": [3.95, 3.59], "mean_tensile_surface_stress_averaged_over_directions_N_per_m": 2.3, "outer_atoms_move_out_from_slab_middle_A": [{"Nb": -0.2, "Sb": 0.11}, {"Nb": -0.14}]}, "structure": {"cell": {"a": 5.274, "c": 5.288}, "sites": [["Ta", "1a", 0, 0, 0], ["Nb", "1d", 0, 0, 0.5], ["Nb", "4k", 0.2496, 0.5, 0.2487], ["Sb", "2g", 0, 0.5, 0.7493]], "relaxed_in": "r²SCAN", "starting_structure": "a calculated one from the Open Quantum Materials Database", "slab": {"atoms": 24, "thickness_A": 15.8, "surface_cell": {"a": 5.29, "b": 5.27, "gamma": 90.0}}}, "ground_state": {"method": "r²SCAN", "program": "dft", "energy_above_hull_meV_per_atom": 1, "magnetic_order": "none"}, "notes_on_the_results": {"notes": ["Another cut of this face gives 2.19 J/m², as the mean of its two sides."]}, "run_times": {"this_property": ["The learned potential PET-OMat, first guess at the structure, which DFT may not use (8 atoms): 11 s on 4 vCPUs (AMD EPYC).", "The learned potential PET-OMat, screening and relaxations of candidate slabs, 4 runs (at most 112 atoms): from 41 s (1 face) to 3.3 min (12 faces) on 16 vCPUs (AMD EPYC), summing to 5.7 min.", "r²SCAN relaxation in a fixed cell, 6 runs (cell with vacuum): from 35 s (24 atoms, 35 k-points, 6 steps) to 2.7 min (48 atoms, 25 k-points, 7 steps) on 16 vCPUs (Intel Xeon), summing to 7.8 min.", "r²SCAN single point, 8 runs: from 47 s (16 atoms, 832 k-points) to 3.0 min (48 atoms, 64 k-points, cell with vacuum) on 16 vCPUs (Intel Xeon), summing to 10 min.", "r²SCAN single point, 3 runs (8 atoms): from 57 s (1,573 k-points) to 2.6 min (1,584 k-points) on 4 vCPUs (Intel Xeon), summing to 5.1 min.", "Together these used 6.7 vCPU-hours.", "These runs were for 6 cuts of its faces together."]}}